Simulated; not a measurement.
{"formula": "NdAlGe2O7", "space_group": "P2_1/c", "property": "lattice thermal conductivity", "of": {"temperature_K": 300}, "method": {"name": "the phonons' Boltzmann equation with three-phonon, four-phonon and isotope scattering, and wave-like tunnelling between branches, on forces from r²SCAN", "program": "Our DFT code, phono3py 4.13 and FourPhonon 1.3, with our own scripts for the force constants", "known_error": "In our test of r²SCAN near 300 K on 44 crystals that are bonded in three dimensions, it lay typically 13% above single crystals' measured values and 50% above polycrystals', and one in ten was off by a factor of 2."}, "notes": ["The crystal is taken as perfectly ordered, and any mixing of its elements on one kind of site, as in a solid solution, would usually lower the conductivity, and greatly if their masses differ widely.", "The conductivity is a mean over directions, for the perfect lattice as it is at 0 K, whether or not that survives to this temperature.", "The force constants were fitted to the forces in 70 randomly displaced supercells, with Born charges found by perturbation theory in our DFT code with r²SCAN.", "The strongest bonds set the cubic forces' share, which says little of a loosely held atom.", "The carriers' medians are weighted by the heat that each mode carries, and that of the free path needn't be the product of the other two. These medians follow whichever modes still carry the heat, so more scattering can raise them.", "Branches are counted from the lowest at each wavevector.", "The phonons' mesh has 105 wavevectors, and a listed mode's share of the heat is that of all its equivalent wavevectors together. The modes nearest Γ also stand for the longer waves that the mesh misses, so their shares, and those of the lowest frequencies, depend on the mesh.", "Tunnelling between branches is in the conductivity, and is left out of the shares of the heat and of the medians.", "The 4f levels of Nd, which scatter phonons and hold heat in a real crystal, are left out.", "An element's sites are numbered in the order in which the structure lists them.", "Wavevectors q are in the reciprocal axes of the conventional cell.", "Our tests of these vibrations against measurement had no crystal with a partly filled 4f shell in the core.", "The remaining notes are on the crystal's structure and ground state.", "Nd is calculated as trivalent, with its 4f electrons held in the core, so their moment and levels are left out. Its PAW file is pslibrary's, regenerated with an added f projector that was set by agreement with VASP.", "The gap in r²SCAN is usually too narrow, but the 4f levels that are left out, above all Pr's and Tb's, can really lie inside a wide gap, and make the real one narrower still."], "values": {"conductivity_W_per_m_K": 6.2, "conductivity_by_axis_W_per_m_K": {"a": 5.7, "b": 7.5, "c": 5.3}, "principal_conductivities_W_per_m_K": [5.3, 5.8, 7.5], "isotopically_pure_conductivity_W_per_m_K": 6.2, "conductivity_in_100_nm_grains_W_per_m_K": 3.8, "conductivity_by_axis_within_one_100_nm_grain_W_per_m_K": {"a": 3.5, "b": 4.6, "c": 3.4}, "frequency_below_which_heat_is_carried_in_100_nm_grains_cm-1": {"50%": 70, "90%": 183}, "percent_of_heat_by_the_lowest_three_branches_in_100_nm_grains": 63, "lattice_thermal_diffusivity_mm2_per_s": 2.5, "isochoric_heat_capacity_MJ_per_m3_K": 2.43, "heat_carriers": {"median_free_path_nm": 66, "median_speed_km_per_s": 3.3, "median_lifetime_ps": 14, "percent_of_heat_capacity_that_carries_half_the_heat": 0.52}, "frequency_below_which_heat_is_carried_cm-1": {"50%": 61, "90%": 131}, "percent_of_heat_by_frequency_cm-1": {"0 to 40": 26, "40 to 60": 23, "60 to 80": 27, "80 to 100": 10, "100 to 120": 3, "120 to 140": 2, "140 to 160": 2, "160 to 180": 2, "180 to 200": 1, "over 200": 5}, "percent_of_heat_by_branch": {"1": 29, "2": 29, "3": 16, "4": 6, "5": 5, "6": 1, "7 to 132": 14}, "modes_that_carry_the_most_heat": [{"branch": 3, "at": "q = (0, 1/7, 0)", "equivalent_wavevectors": 2, "frequency_cm-1": 56, "speed_km_per_s": 7.4, "lifetime_ps": 21, "percent_of_heat": 4.1}, {"branch": 2, "at": "q = (0, 1/7, 0)", "equivalent_wavevectors": 2, "frequency_cm-1": 27, "speed_km_per_s": 3.7, "lifetime_ps": 85, "percent_of_heat": 4.1}, {"branch": 1, "at": "q = (0, 1/7, 0)", "equivalent_wavevectors": 2, "frequency_cm-1": 25, "speed_km_per_s": 3.3, "lifetime_ps": 87, "percent_of_heat": 3.5}, {"branch": 1, "at": "q = (0, 0, 1/3)", "equivalent_wavevectors": 2, "frequency_cm-1": 34, "speed_km_per_s": 4.3, "lifetime_ps": 34, "percent_of_heat": 3.4}, {"branch": 2, "at": "q = (0, 0, 1/3)", "equivalent_wavevectors": 2, "frequency_cm-1": 34, "speed_km_per_s": 3.5, "lifetime_ps": 51, "percent_of_heat": 3.3}, {"branch": 5, "at": "q = (0, 1/7, 1/3)", "equivalent_wavevectors": 4, "frequency_cm-1": 81, "speed_km_per_s": 5.8, "lifetime_ps": 11, "percent_of_heat": 3.2}, {"branch": 2, "at": "q = (1/5, 0, 0)", "equivalent_wavevectors": 2, "frequency_cm-1": 35, "speed_km_per_s": 3.3, "lifetime_ps": 54, "percent_of_heat": 3.1}, {"branch": 1, "at": "q = (0, 1/7, 1/3)", "equivalent_wavevectors": 4, "frequency_cm-1": 40, "speed_km_per_s": 3.6, "lifetime_ps": 26, "percent_of_heat": 2.9}], "heat_capacity_weighted_anharmonic_linewidth_percent_of_frequency": 1.4, "cubic_forces_at_classical_thermal_displacements_percent_of_harmonic": 14, "four_phonon_percent_of_heat_carrying_phonons_scattering": 5, "tunnelling_percent_of_conductivity": 8}, "structure": {"cell": {"a": 7.238, "b": 6.536, "c": 12.754, "beta": 117.55}, "sites": [["Nd", "4e", 0.2363, 0.1473, 0.4741], ["Al", "4e", 0.2133, 0.103, 0.7301], ["Ge", "4e", 0.2093, 0.6571, 0.4508], ["Ge", "4e", 0.3018, 0.59, 0.7197], ["O", "4e", 0.0046, 0.6622, 0.9149], ["O", "4e", 0.1606, 0.6814, 0.1873], ["O", "4e", 0.2023, 0.051, 0.8644], ["O", "4e", 0.2237, 0.1156, 0.277], ["O", "4e", 0.2473, 0.5026, 0.5736], ["O", "4e", 0.407, 0.6763, 0.9761], ["O", "4e", 0.4283, 0.1216, 0.6979]], "relaxed_in": "r²SCAN", "starting_structure": "a calculated one from the Materials Project"}, "ground_state": {"method": "r²SCAN", "program": "our DFT code", "energy_above_hull_meV_per_atom": 0, "magnetic_order_without_4f_moments": "none"}, "notes_on_the_results": {"notes": ["The direction of the lowest principal value lies 5° from c.", "The conductivity would be 5% higher without four-phonon scattering, and unchanged in the relaxation-time approximation.", "Our own correction for the longest sound waves, which phono3py's mesh samples poorly, gives 20% of the conductivity.", "The grains' walls are taken to scatter every phonon. The conductivity in grains includes 0.48 W/(m K) of tunnelling, which was calculated again with the walls' scattering added to the modes' widths. The values by axis within one grain include tunnelling.", "Tunnelling isn't calculated again for the mean values without four-phonon scattering and with one isotope of each element, but is held at 0.48 W/(m K).", "By the fitted force constants, the lowest optical mode at Γ is 86 cm⁻¹, moving the atoms mostly along a, with 70% of its kinetic energy on Nd, 17% on Ge (17% on Ge1) and 12% on O; and the lowest mode of the waves that double the cell, at q = (0, 0, 1/2), is 50 cm⁻¹, moving the atoms mostly along a, with 38% of its kinetic energy on Nd, 32% on Ge (16% on Ge2 and 15% on Ge1) and 24% on O. A mode can be low because its atoms are heavy, so these shares needn't show which atom is held most loosely.", "A separate calculation of its harmonic spectrum, by frozen waves, found no imaginary mode at its own wavevectors."]}, "run_times": {"this_property": ["Drawing of randomly displaced supercells: 7 s on 4 vCPUs (AMD EPYC).", "Our DFT code, r²SCAN single point, 74 runs: from 14 s (132 atoms, 2 k-points) to 3.1 min (220 atoms, 6 k-points) on 16 vCPUs (Intel Xeon), summing to 54 min.", "Our DFT code, r²SCAN DFPT permittivity and Born charges with their ground state (44 atoms, 18 k-points, 4×4×4 k-mesh for the field's response in a reduced basis): 13 min on 16 vCPUs (Intel Xeon).", "phono3py and FourPhonon, phonon Boltzmann transport with three-phonon scattering and randomly sampled four-phonon processes, after a fit of force constants to given forces (44 atoms, 105 three-phonon q-points): 22 min on 16 vCPUs (AMD EPYC).", "Together these used 24 vCPU-hours."]}}